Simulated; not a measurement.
{"fragment": "SiH4", "formula": "SiH4", "covered_by": "CH3O*, 12 in the cell, or 7.8 a nm²", "face": "NbSi₂(10-12)", "about": "Part of a network of reactions for the thermal atomic layer deposition of NbSi2 on itself. The slab was cut from the crystal at rev-vdW-DF2's lattice (a = 4.810, c = 6.607 Å), and is 7.6 Å thick, with its lowest 52% of atoms held and Si outermost. In rev-vdW-DF2 it had the lowest surface energy, by only 1 to 3%, of 24 endings of 6 low-index faces that aren't polar, each in its smallest cell, at chemical potentials midway between those of the film's equilibria with its two neighbouring solids. In rev-vdW-DF2's tests of this slab with Cl, CO and an adatom, a finer k-mesh than the energies' moved an energy of adsorption by up to 0.006 eV (0.5%), a wider cell (where the site was the same) by 0.01 eV (1.0%), and more held layers by 0.03 eV (2.5%), where the percentages are of those energies' mean size.", "method": "Plane-wave PAW DFT in our DFT code. rev-vdW-DF2 made the structures and vibrations, from starts that learned potentials proposed, and r²SCAN+rVV10, optB88-vdW and RPBE are single points on those structures. optB88-vdW is close kin to rev-vdW-DF2, so their agreement shows little. RPBE has no dispersion, so it binds large fragments too weakly, to the slab and to each other. A star marks what is adsorbed. Energies are electronic, with no zero-point energy unless they say so. PET-MAD ran with D3 dispersion. The slab is Nb27Si60, with its lowest 45 atoms held, in a cell of 1.53 nm² by 27.5 Å, with a dipole correction. Its k-mesh is 2×2 shifted for structures and 3×3 shifted for energies, which are extrapolated from a Gaussian smearing of 0.2 eV. Each energy had a search for lower electronic states. rev-vdW-DF2's also tested for a magnet, and the other methods have spin only where it found one. In a bond or a structure the slab's atoms are marked (s) and the layer's (l), and z is from the slab's highest atom under the layer alone. Atoms count as bonded within 1.22 times the sum of their covalent radii plus 0.1 Å, and hollows of different stacking aren't told apart. Wavenumbers are with the slab held still, so by the reduced mass the stretch of a bond to one of its atoms is too low, by up to about half where that atom is much the lighter. The layer is held still too, so the stretch of a heavy atom's bond to one of its light atoms can be several times too low. The layer's copies are spectators, and whatever the equation names is added to them. Every structure has that same count, which stay whole on the slab but are arranged anew, and its energy is taken against the layer alone, as its own search arranged it, which needn't be the lowest way. What is added can squeeze the spectators into the rest of a small cell, which can cost more than on a wide face at this coverage. Only a metal atom that is added, bare or in a complex, may bond to spectators, and not if one of its ligands is their like. Any other bond to one counts as another species, and so as another step. Whether such a layer would form, or last at a process's temperature, isn't tested here.", "the_layer_alone_in_rev-vdW-DF2": {"copies_by_their_bonds": {"O to 1 Nb and 1 Si": 9, "O to 1 Si": 3}, "it_rebuilds_the_face": "It moves atoms of the slab by up to about 1.1 Å."}, "known_errors": ["Against 9 binding energies of H, O and small molecules on Ru, Rh and Ir, derived from measurements, the mean absolute error was 0.33 eV (29% of the mean size) in rev-vdW-DF2, 0.49 (43%) in r²SCAN+rVV10, 0.33 (29%) in optB88-vdW and 0.29 (25%) in RPBE. In rev-vdW-DF2, all of them were too strong. RPBE's error is mostly that of NH₃ and two alkanes, which it binds too weakly or not at all. In rev-vdW-DF2, 7 differences between them of over 0.2 eV (0.61 on average) were 25% off, and 100% had the right sign. So rev-vdW-DF2 missed our pass mark (0.2 eV and 25%, with differences under 50% off and 85% right in sign). Trends between faces are barely tested. No measured case had a halogen, a precursor or a large ligand, or was on Mo or a compound.", "That check is of clean faces. Among spectators only two values were checked, water's binding among O on Ru and CO's barrier to burning among O on Rh (with 0.44 of a layer, against the measured 0.5), and the mean absolute error was 0.18 eV (20% of the mean size) in rev-vdW-DF2, 0.33 (37%) in r²SCAN+rVV10, 0.18 (21%) in optB88-vdW and 0.27 (30%) in RPBE. These are too few for a pass.", "A lower arrangement may exist. A fragment that is no step's reactant has seldom had such a start.", "Of 161 random states and tops on covered faces, a search twice as long from another seed found one lower by over 0.1 eV for 29 (18%), by 1.12 eV at most, and only a higher one for 25. It found one for 1 of the 2 that had none.", "In 14 random cases with no spin in the narrower cells, VASP's r²SCAN+rVV10 gave the saddles' heights over their two ends within 0.008 eV of this program's on average (1.0% of their mean size), and 0.04 eV at worst."], "search": "The learned potential PET-MAD relaxed 112 starts, and then 64 changes to the lowest. The starts brought the free molecule down onto the layer or into a hole in it, or took its poses from the clean face, so a lower form may lie behind a barrier. Some were set aside, as it broke up (14 starts); one of the slab's atoms left its site (2 starts); a spectator rose out of contact with the slab (2 starts). Another learned potential relaxed the lowest again. DFT relaxed 5 of the proposed structures.", "reaction": "SiH4(g) → SiH4*", "its_energy_eV": {"covered": {"rev-vdW-DF2": -0.18, "r²SCAN+rVV10": -0.18, "optB88-vdW": -0.26, "RPBE": 0.09, "range": "0.35 eV, 197% of their mean size (0.08 eV without RPBE)", "signs": "differ, but only by RPBE's"}, "clean": {"rev-vdW-DF2": -0.85, "r²SCAN+rVV10": -0.91, "optB88-vdW": -0.69, "RPBE": -0.22}}, "rise_from_the_clean_face_eV": {"rev-vdW-DF2": 0.67, "r²SCAN+rVV10": 0.73, "optB88-vdW": 0.43, "RPBE": 0.31, "range": "0.42 eV, 79% of their mean size (0.30 eV without RPBE)", "signs": "agree"}, "in_rev-vdW-DF2": {"bonded": "it lies clear of the slab", "bonded_on_the_clean_face": "Si to 2 Nb and 1 Si; H to 1 Nb (×2)", "bonds_to_the_slab_Å": "none, and the nearest contact is 5.01 Å", "own_bonds_Å": {"Si1–H2": 1.49, "Si1–H3": 1.49, "Si1–H4": 1.49, "Si1–H5": 1.49}, "bader_charge_e": 0.01, "bader_charges_e": {"Si1": 2.62, "H2": -0.65, "H3": -0.65, "H4": -0.66, "H5": -0.66}, "work_function_eV": {"the_layer_alone": 2.75, "with_it": 2.78}, "wavenumbers_cm-1": "33 39 59 88 109 130 881 882 884 945 948 2167 2176 2181 2183", "to_the_nearest_spectators_Å": ["H2–H(l) 2.48", "H4–H(l) 2.72", "H3–H(l) 2.79"], "structure_Å": "Si1 0.00 0.00 4.77; H2 -0.76 -1.02 4.00; H3 -0.51 1.36 4.44; H4 1.45 -0.09 4.43; H5 -0.18 -0.25 6.23; H(l) -2.17 -1.45 2.01; H(l) 2.86 0.05 2.11; H(l) -0.86 3.40 2.57"}, "notes": ["SiH4* is bound differently on the clean face (Si to 2 Nb and 1 Si; H to 1 Nb (×2)), so the two faces' values are of unlike states."], "doubts": ["Some of these results are doubtful; see the notes after them."], "notes_on_the_results": {"doubts": ["SiH4*, with the layer, moves an atom of the slab by about 1.07 Å, so it doesn't simply lie on the face as that was cut.", "In rev-vdW-DF2 1 of 5 starts of SiH4* didn't stay as they were. The lowest of those became SiH3* + H*, 0.42 eV above the given state, which may be short-lived.", "On PET-MAD 16 of 112 starts of SiH4* broke up, so it may split where it reaches the slab, as most of those starts put it in a ready hole in the layer. Its state is only the lowest that stayed whole.", "In rev-vdW-DF2 1 of 2 starts of SiH4* on the clean face didn't stay as they were. The lowest of those became SiH3* + H*, 0.02 eV below the given state, which may be short-lived."]}, "run_times": ["a search for a fragment's layers with the learned potential PET-MAD (197 atoms): 9,747 s on 16 vCPUs (AMD EPYC).", "anneals by molecular dynamics, and relaxations with a learned potential, and not DFT (147 atoms): 68 s on one shared H100.", "relaxations with a learned potential, and not DFT, 2 runs (147 to 152 atoms): 2 s each on one shared H100.", "rev-vdW-DF2 relaxation of a slab in our DFT code, 9 runs (147 to 152 atoms): 166 to 647 s each on 16 vCPUs (AMD EPYC, Intel Xeon).", "rev-vdW-DF2 single point on a slab in our DFT code, with a search for lower electronic states, 6 runs (147 to 152 atoms): 52 to 880 s each on 16 vCPUs (AMD EPYC, Intel Xeon).", "a search for a fragment's poses with the learned potential PET-MAD (92 atoms): 183 s on 16 vCPUs (AMD EPYC).", "a search for a fragment's poses among spectators with the learned potential PET-MAD (152 atoms): 4,013 s on 16 vCPUs (Intel Xeon).", "r²SCAN+rVV10 single point on a slab in our DFT code, with a search for lower electronic states, 4 runs (147 to 152 atoms): 154 to 360 s each on 16 vCPUs (AMD EPYC, Intel Xeon).", "optB88-vdW single point on a slab in our DFT code, with a search for lower electronic states, 4 runs (147 to 152 atoms): 63 to 112 s each on 16 vCPUs (AMD EPYC, Intel Xeon).", "RPBE single point on a slab in our DFT code, with a search for lower electronic states, 4 runs (147 to 152 atoms): 59 to 155 s each on 16 vCPUs (AMD EPYC, Intel Xeon).", "rev-vdW-DF2 force constants of an adsorbate by finite differences in our DFT code (152 atoms): 684 s on 16 vCPUs (Intel Xeon).", "rev-vdW-DF2 relaxation with a molecule's height held in our DFT code, with the learned potential PET-MAD choosing the steps (152 atoms): 196 s on 16 vCPUs (AMD EPYC)."]}